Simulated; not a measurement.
{"formula": "SrWO4", "space_group": "P2_1/c", "property": "electric field gradients and quadrupole couplings", "method": {"name": "r²SCAN", "program": "dft", "known_error": "In our tests on 74 crystals, 83 quadrupole couplings of various elements lay typically 10% from the measured ones, and within 25% four times in five, though small ones can be far off."}, "notes": ["The gradients are for atoms at rest. Vzz is the tensor's principal value of largest size. A coupling is the size of eQVzz/h, for the isotope's tabulated quadrupole moment Q (Stone, IAEA, INDC(NDS)-0833, 2021). A site's number counts its element's sites in the structure's order.", "Spin–orbit coupling is left out, which can move the gradients at and beside W. In our tests it moved some heavy elements' by next to nothing, and Bi's in Bi₂Se₃ by over half.", "We haven't compared a gradient at W with measurement, so the known error doesn't cover it.", "The remaining notes are on the crystal's structure and ground state.", "In a wide-gap oxide of Ti, V, Nb, Ta, Mo or W, the gap in r²SCAN is typically 0 to 15% below the measured edge of absorption, by our tests."], "caution": "Some of these results are doubtful; see the notes after them.", "values": {"sites": {"Sr": {"Vzz_1e21_V_per_m2": 7.61, "asymmetry": 0.23, "isotope": "87Sr", "quadrupole_coupling_size_MHz": 56.1, "highest_NQR_line_MHz": 9.32}, "W": {"Vzz_1e21_V_per_m2": -19.1, "asymmetry": 0.85}, "O1": {"Vzz_1e21_V_per_m2": 1.07, "asymmetry": 0.35, "Vzz_axis": "at 17° to its shortest bond (to W)", "isotope": "17O", "quadrupole_coupling_size_MHz": 0.664, "highest_NQR_line_MHz": 0.195}, "O2": {"Vzz_1e21_V_per_m2": -1.25, "asymmetry": 0.86, "Vzz_axis": "at 75° to its shortest bond (to W)", "isotope": "17O", "quadrupole_coupling_size_MHz": 0.773, "highest_NQR_line_MHz": 0.209}, "O3": {"Vzz_1e21_V_per_m2": 1.23, "asymmetry": 0.3, "Vzz_axis": "at 19° to its shortest bond (to W)", "isotope": "17O", "quadrupole_coupling_size_MHz": 0.764, "highest_NQR_line_MHz": 0.225}, "O4": {"Vzz_1e21_V_per_m2": 1.31, "asymmetry": 0.44, "Vzz_axis": "at 18° to its shortest bond (to W)", "isotope": "17O", "quadrupole_coupling_size_MHz": 0.808, "highest_NQR_line_MHz": 0.234}}}, "measured": ["Measured on SrWO4 (I41/a): quadrupole coupling 22.4 MHz (for Sr, for ⁸⁷Sr, by nuclear magnetic resonance, on a powder)."], "structure": {"cell": {"a": 7.137, "b": 7.536, "c": 8.735, "beta": 126.71}, "sites": [["Sr", "4e", 0.1723, 0.1514, 0.2725], ["W", "4e", 0.3159, 0.6653, 0.1966], ["O", "4e", 0.1262, 0.6482, 0.6107], ["O", "4e", 0.1839, 0.0032, 0.7477], ["O", "4e", 0.3368, 0.6044, 0.0112], ["O", "4e", 0.3909, 0.2189, 0.1117]], "relaxed_in": "r²SCAN", "starting_structure": "a guess, made by putting other elements into another crystal's structure, and relaxing or resizing it with learned potentials"}, "ground_state": {"method": "r²SCAN", "program": "dft", "energy_above_hull_meV_per_atom": 65, "magnetic_order": "none"}, "notes_on_the_results": {"notes": ["By Löwdin's projections, O2's p orbital along the axis of Vzz holds 1.66 electrons, and the two across it 1.61 each on average; O3's p orbital along the axis of Vzz holds 1.56 electrons, and the two across it 1.64 each on average; O4's p orbital along the axis of Vzz holds 1.56 electrons, and the two across it 1.64 each on average. These counts move charge from anions to cations, so they compare only between sites with like neighbours, and to about 0.03 electron. In our tests an imbalance of under 0.2 electron followed the gradient poorly.", "Where the asymmetry is near 1, Vzz's sign and axis say little.", "The remaining notes are on the crystal's structure and ground state.", "The crystal lies 65 meV per atom above another structure of this formula, one from the Materials Project in space group I4_1/a."]}, "run_times": {"this_property": ["r²SCAN single point with electric field gradients (24 atoms, 120 k-points): 13 s on 16 vCPUs (AMD EPYC).", "r²SCAN single point (24 atoms, 120 k-points): 19 s on 16 vCPUs (AMD EPYC).", "Together these used 8.5 vCPU-minutes."]}}